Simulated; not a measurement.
{"formula": "CdBeTe2", "space_group": "I-42d", "property": "large polarons", "method": {"name": "r²SCAN+rVV10, by Fröhlich's model and Feynman's solution of it, from the band masses, the Born charges and the vibrations at Γ, with the response to a field in r²SCAN", "program": "dft", "known_error": "In our tests on six simple semiconductors and halides, the electrons' coupling lay within 20% of the value that follows from measurements in five (listed by Devreese, arXiv:cond-mat/0004497) and was half of it in CuCl (whose measured phonon we took from memory), and holes, edges of d or f bands and compounds of Pb, Bi or Po weren't tested."}, "notes": ["Spin–orbit coupling is left out. Where an edge is made of the levels of Te, other than s levels, it can change that carrier's mass severalfold, and the other values change with the mass.", "Masses are in electron masses, at the polar phonons' energy from each band edge, and α is the Fröhlich coupling. The model leaves out short-range forces, which can trap a carrier whatever its α.", "Here k is in the reciprocal vectors of the cell that is given.", "The remaining notes are on the crystal's structure and ground state.", "The gap in r²SCAN+rVV10 is typically 20 to 30% too narrow, by our tests.", "With spin–orbit coupling a gap in r²SCAN+rVV10 is usually too narrow, so it needn't be nearer the real one than the gap without."], "structure": {"cell": {"a": 6.141, "c": 11.774}, "sites": [["Cd", "4a", 0, 0, 0], ["Be", "4b", 0, 0, 0.5], ["Te", "8d", 0.3002, 0.25, 0.125]], "relaxed_in": "r²SCAN+rVV10", "starting_structure": "a calculated one from the Alexandria database"}, "values": {"electron_frohlich_coupling": 0.523, "electron_polaron_binding_meV": 13, "electron_polaron_mass_m_e": 0.39, "hole_frohlich_coupling": 0.568, "hole_polaron_binding_meV": 15, "hole_polaron_mass_m_e": 0.53, "mean_longitudinal_polar_phonon_meV": 25}, "ground_state": {"method": "r²SCAN+rVV10", "program": "dft", "energy_above_hull_meV_per_atom": 18, "magnetic_order": "none"}, "notes_on_the_results": {"notes": ["ε∞ is 7.36 and ε₀ is 9.91, and 1/ε∞ − 1/ε₀, as a mean over directions, is 0.0349. The longitudinal polar modes that screen most lie between 10 and 56 meV. One mean stands for them only roughly.", "Electrons, at a point near k = (0, 0, 0.27): the conductivity mass is 0.35, and α uses ⟨√m⟩² = 0.37. Summed over the polar modes, α is 0.52, and with a mean phonon of 25 meV the length √(ħ/2mω) is 20.2 Å. The polaron is bound by 13.4 meV, and its mass is 0.39. By direction and band, the masses run from about 0.25 to 0.95 or more, so one mass stands for them only roughly.", "Holes, at Γ: the conductivity mass is 0.48, and α uses ⟨√m⟩² = 0.45. Summed over the polar modes, α is 0.57, and with a mean phonon of 25 meV the length √(ħ/2mω) is 18.3 Å. The polaron is bound by 14.6 meV, and its mass is 0.53. By direction and band, the masses run from about 0.17 to 0.69 or more, so one mass stands for them only roughly.", "Each band within 0.12 eV of an edge is calculated out to 0.4 Å⁻¹ from it, and interpolated smoothly between the calculated directions. The conductivity mass is from the carriers' mean squared speed in those bands, by Boltzmann's weights. Their kT is set to two fifths of the phonons' energy, so that a parabolic band's current would be carried at that energy.", "For the coupling and the range of masses, a band is taken as a parabola in each direction, which understates α and the polaron's mass where it flattens further out. Where it doesn't reach the phonons' energy, the parabola is fitted where it comes nearest to that, and is rough. In the coupling, a split-off band counts by its Boltzmann factor at 300 K, or is left out if it's over 0.04 eV away and flat in some direction. A polaron's mass is the conductivity mass times the factor that Feynman's whole solution gives for the ellipsoid that best fits its band."]}, "run_times": {"this_property": ["r²SCAN+rVV10 finite-difference Γ-point phonons with their ground state (8 atoms, 75 k-points): 30 s on 16 vCPUs (AMD EPYC).", "r²SCAN DFPT permittivity and Born charges with their ground state (8 atoms, 75 k-points, 75-point k-mesh for the density and further k-points of its own for the field's response): 21 s on 16 vCPUs (AMD EPYC).", "r²SCAN+rVV10 single point with band energies, 4 runs (8 atoms, 75 k-points): from 9 s (bands at 14 k-points) to 18 s (bands at 49 k-points) on 4 vCPUs (AMD EPYC), summing to 51 s.", "Together these used 17 vCPU-minutes."]}}